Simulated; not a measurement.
{"formula": "CaSn(SO4)3", "space_group": "R3c", "property": "large polarons", "method": {"name": "r²SCAN, by Fröhlich's model and Feynman's solution of it, from the band masses, the Born charges and the vibrations at Γ", "program": "dft", "known_error": "In our tests on six simple semiconductors and halides, the electrons' coupling lay within 20% of the value that follows from measurements in five (listed by Devreese, arXiv:cond-mat/0004497) and was half of it in CuCl (whose measured phonon we took from memory), and holes, edges of d or f bands and compounds of Pb, Bi or Po weren't tested."}, "notes": ["Spin–orbit coupling is left out. Where an edge is made of the levels of Sn, other than s levels, it can change that carrier's mass severalfold, and the other values change with the mass.", "Masses are in electron masses, at the polar phonons' energy from each band edge, and α is the Fröhlich coupling. The model leaves out short-range forces, which can trap a carrier whatever its α.", "The remaining notes are on the crystal's structure and ground state.", "The gap in r²SCAN is typically 20 to 30% too narrow, by our tests."], "caution": "Some of these results are doubtful; see the notes after them.", "structure": {"cell": {"a": 8.771, "c": 23.347}, "sites": [["Ca", "6a", 0, 0, -0.0019], ["Sn", "6a", 0, 0, 0.2083], ["S", "18b", 0.0803, 0.3644, 0.2786], ["O", "18b", 0.101, 0.2096, 0.2628], ["O", "18b", 0.0703, 0.4294, 0.6322], ["O", "18b", 0.1308, 0.4866, 0.2315], ["O", "18b", 0.2111, 0.4408, 0.3277]], "relaxed_in": "r²SCAN", "starting_structure": "a calculated one from the Materials Project"}, "values": {"electron_frohlich_coupling": 3.07, "electron_polaron_binding_meV": 166, "electron_polaron_mass_m_e": 0.89, "hole_frohlich_coupling": 13.2, "hole_polaron_binding_meV": null, "hole_polaron_mass_m_e": null, "mean_longitudinal_polar_phonon_meV": 52}, "ground_state": {"method": "r²SCAN", "program": "dft", "energy_above_hull_meV_per_atom": 0, "magnetic_order": "none"}, "notes_on_the_results": {"notes": ["ε∞ is 2.39 and ε₀ is 5.99, and 1/ε∞ − 1/ε₀, as a mean over directions, is 0.251. The longitudinal polar modes that screen most lie between 20 and 163 meV. One mean stands for them only roughly.", "Electrons, at Γ: the conductivity mass is 0.46, and α uses ⟨√m⟩² = 0.46. Summed over the polar modes, α is 3.07, and with a mean phonon of 52 meV the length √(ħ/2mω) is 12.6 Å. The polaron is bound by 166 meV, and its mass is 0.89.", "Holes, at Γ: the conductivity mass is 11, and α uses ⟨√m⟩² = 8.4, over 2 bands. Summed over the polar modes, α is 13.24, and with a mean phonon of 52 meV the length √(ħ/2mω) is 3.0 Å. The polaron is bound by 1110 meV, and its mass is 5400. With the band's anisotropy, the coupling adds to the polaron's mass, to first order, as α = 14.73 would in a round band. The bands' mixing, which is left out, would make the polaron heavier. By direction and band, the masses run from about 3.5 to 15 or more, so one mass stands for them only roughly. The polaron's binding and mass count as no value, since so strongly coupled a carrier may well trap itself and hop, which a large polaron's model doesn't describe. Many carriers would lie further from the edge than the band was followed, so the conductivity mass and the polaron's mass are rough.", "Each band within 0.12 eV of an edge is calculated out to 0.4 Å⁻¹ from it, and interpolated smoothly between the calculated directions. The conductivity mass is from the carriers' mean squared speed in those bands, by Boltzmann's weights. Their kT is set to two fifths of the phonons' energy, so that a parabolic band's current would be carried at that energy.", "For the coupling and the range of masses, a band is taken as a parabola in each direction, which understates α and the polaron's mass where it flattens further out. Where it doesn't reach the phonons' energy, the parabola is fitted where it comes nearest to that, and is rough. In the coupling, a split-off band counts by its Boltzmann factor at 300 K, or is left out if it's over 0.04 eV away and flat in some direction. A polaron's mass is the conductivity mass times the factor that Feynman's whole solution gives for the ellipsoid that best fits its band.", "The lowest vibration at Γ, at 28 cm⁻¹, is too near zero to tell whether the crystal would distort.", "The remaining notes are on the crystal's structure and ground state.", "The crystal's relaxation moved far from the starting structure."]}, "run_times": {"this_property": ["r²SCAN DFPT Γ-point phonons, permittivity and Born charges with their ground state (34 atoms, 25 k-points, further k-points of its own for the field's response): 83 s on 16 vCPUs (AMD EPYC).", "r²SCAN single point with band energies (34 atoms, 25 k-points, bands at 56 k-points): 42 s on 16 vCPUs (Intel Xeon).", "Together these used 33 vCPU-minutes."]}}